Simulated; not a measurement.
{"formula": "SrCuNiF6", "space_group": "C2", "property": "orbital make-up of the electronic states", "method": {"name": "r²SCAN+U (U = 3 eV on Cu and 2.4 eV on Ni), with Löwdin's projections of the states", "program": "our DFT code", "known_error": "In our tests on eleven compounds of Cr to Ni, VASP's U, which acts on other orbitals than our DFT code's, gave the d states 1 to 9 points more of the valence edge, in one made the lowest empty state another band's, and moved the d states' centre up by up to 0.4 eV and the anion's p down by up to 0.6 in the five where those were compared, while another choice of orbitals often changes a share by 10 to 60% of itself."}, "notes": ["Our DFT code projects the states on free atoms' orbitals, made orthogonal by Löwdin's method, and our own script averages over energy, so counts and shares are approximate.", "A shell's centre is the mean energy of the middle 80% of its filled states, over all its element's atoms, and its marks are the means around their 10% and 90% points. Its count includes its share of the bonds, so a formally empty shell has one too.", "What a shell has below the lowest energy that is counted, as in the 2s bands of N, O and F, is left out, so its count can be short.", "Energies are from the valence-band top, and states are counted down to −12 eV. A shell may have gaps between its marks, so its centre is a mean and needn't be a level. Weight in a distant band can pull a mark far out, and the centre too.", "The U lowers the filled states of the shell that it acts on and raises the empty ones, so these figures depend on its size.", "The shares of the highest filled and the lowest empty state are means over any states that are degenerate with them. Those within 0.3 eV can differ, since a flatter band nearby can outweigh that state.", "The rest of the states lies in shells that aren't named, such as most elements' outer s, or in no orbital, as between the atoms. Most metals' empty p shells aren't projected on, so their neighbours' counts and shares take in part of that weight.", "The empty d shell of Sr is projected on for the shares, and not for the counts.", "The d shell of Sr is wide enough to take in part of the neighbours' states, so its weight in the filled states can be too high.", "The remaining notes are on the crystal's structure and ground state.", "In our tests on five chlorides and bromides, the gap in r²SCAN with a U was up to 1.5 eV too narrow. We have tested no fluoride, whose gap may be several eV too narrow.", "r²SCAN+U can choose the wrong magnetic order, or give one to a crystal that really has none.", "Where Cu is beyond divalent, the gap and the moments can be false: r²SCAN with a U gave both to LaCuO₃, whose films are paramagnetic metals (Wang et al., arXiv:2504.07369, 2025)."], "caution": "The crystal's structure or ground state is in some doubt; see the notes after the results.", "values": {"filled_shells": {"Cu 3d": {"electrons_per_atom": 9.1, "centre_eV": -2.99, "lower_mark_eV": -5.5, "upper_mark_eV": -0.9}, "Ni 3d": {"electrons_per_atom": 8.1, "centre_eV": -1.75, "lower_mark_eV": -4.8, "upper_mark_eV": -0.4}, "F 2p": {"electrons_per_atom": 5.7, "centre_eV": -3.11, "lower_mark_eV": -4.9, "upper_mark_eV": -1.2}}, "shares_within_0.3_eV_of_the_valence_band_top_percent": {"Cu 3d": 44, "F 2p": 38, "Ni 3d": 16, "Sr 4d": 1, "the rest": 2}, "shares_within_0.3_eV_of_the_conduction_band_bottom_percent": {"Cu 3d": 80, "F 2p": 17, "Sr 4d": 1, "the rest": 3}, "shares_of_the_highest_filled_state_percent": {"F 2p": 40, "Cu 3d": 38, "Ni 3d": 20, "the rest": 1}, "shares_of_the_lowest_empty_state_percent": {"Cu 3d": 80, "F 2p": 15, "Sr 4d": 1, "the rest": 3}, "other_spins_edge_below_the_valence_band_top_eV": 0.42, "other_spins_edge_above_the_conduction_band_bottom_eV": 2.48, "top_and_bottom_have_opposite_spins": false}, "structure": {"cell": {"a": 5.392, "b": 8.896, "c": 5.248, "beta": 91.97}, "sites": [["Sr", "2a", 0, 0, 0], ["Cu", "2b", 0, 0.3277, 0.5], ["Ni", "2b", 0, 0.6639, 0.5], ["F", "4c", 0.1345, 0.4893, 0.7104], ["F", "4c", 0.1678, 0.8085, 0.7325], ["F", "4c", 0.1814, 0.1756, 0.6954]], "relaxed_in": "r²SCAN+U (U = 3 eV on Cu and 2.4 eV on Ni)", "starting_structure": "a calculated one from the Alexandria database"}, "ground_state": {"method": "r²SCAN+U", "program": "our DFT code", "energy_above_hull_meV_per_atom": 34, "magnetic_order": "ferromagnetic", "kind_of_order_is_decided_in_this_method": false}, "notes_on_the_results": {"notes": ["The remaining notes are on the crystal's structure and ground state.", "The magnetic order is undecided, since the lowest states are too close to rank with confidence.", "The gap depends on the order: in r²SCAN+U and on the same k-points, another state, with opposed spins and no net moment, has a gap that is 0.08 eV wider.", "The electrons with a U may settle in several states, and this is the lowest that a search found in this cell."]}, "run_times": {"this_property": ["Our DFT code, r²SCAN+U single point with density of states, 2 runs (9 atoms, 180 k-points, 1,584-point k-mesh for the density of states, spin-polarised): 63 to 65 s each on 16 vCPUs (AMD EPYC).", "Of these, the runs added for the analysis of the shells (methods run: r²SCAN+U) used 17 vCPU-minutes.", "Of these, the runs added for the analysis of the band edges (methods run: r²SCAN+U) used 17 vCPU-minutes.", "A calculation may also rest on runs that weren't added for it."]}}